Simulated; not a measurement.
{"step": "Rh(acac)(cod)* → Rh(CH3C(O)CHC(CH2)O)(cod)* + H*", "covered_by": "Si*, 16 in the cell, or 10.2 a nm²", "abbreviations": {"acac": "acetylacetonate, C5H7O2", "cod": "1,5-cyclooctadiene, C8H12"}, "face": "Rh(111)", "about": "Part of a network of reactions for the thermal atomic layer deposition of Rh on itself. The slab was cut from the crystal at rev-vdW-DF2's lattice (a = 3.811 Å), and is 6.6 Å thick, with its lowest 50% of atoms held. In rev-vdW-DF2's tests of this slab with Cl, CO and an adatom, a finer k-mesh than the energies' moved an energy of adsorption by up to 0.01 eV (0.6%), a wider cell (where the site was the same) by 0.04 eV (2.1%), and more held layers by 0.06 eV (3.0%), where the percentages are of those energies' mean size. The clean slab has no moment in rev-vdW-DF2, but r²SCAN+rVV10 has a magnetic state that is 3 meV an atom lower, which isn't used.", "method": "Plane-wave PAW DFT in our DFT code. rev-vdW-DF2 made the structures and vibrations, from starts that learned potentials proposed, and r²SCAN+rVV10, optB88-vdW and RPBE are single points on those structures. optB88-vdW is close kin to rev-vdW-DF2, so their agreement shows little. RPBE has no dispersion, so it binds large fragments too weakly, to the slab and to each other. A star marks what is adsorbed. Energies are electronic, with no zero-point energy unless they say so. PET-MAD ran with D3 dispersion. The slab is Rh100, with its lowest 50 atoms held, in a cell of 1.57 nm² by 27.5 Å, with a dipole correction. Its k-mesh is 2×2 shifted for structures and 3×3 for energies, which are extrapolated from a Gaussian smearing of 0.2 eV. Each energy had a search for lower electronic states. rev-vdW-DF2's also tested for a magnet, and the other methods have spin only where it found one. In a bond or a structure the slab's atoms are marked (s) and the layer's (l), and z is from the slab's highest atom under the layer alone. Atoms count as bonded within 1.22 times the sum of their covalent radii plus 0.1 Å, and hollows of different stacking aren't told apart. Wavenumbers are with the slab held still, so by the reduced mass the stretch of a bond to one of its atoms is too low, by up to about half where that atom is much the lighter. The layer is held still too, so the stretch of a heavy atom's bond to one of its light atoms can be several times too low. The layer serves as the surface. Its atoms stay near their places in the lowest arrangement found in which all touch the slab, and none of the slab's moves by over about 1.8 Å. Each energy is taken against that layer alone. Whatever the equation names is added to the whole layer. Whether such a layer would form, or last at a process's temperature, isn't tested here. Each reactant and product is at its lowest found, in a cell of its own with the whole layer.", "the_layer_alone_in_rev-vdW-DF2": {"copies_by_their_bonds": {"Si to 3 Rh": 16}, "contacts_of_bonding_length_between_copies": {"Si–Si": 19}}, "search": "The learned potential PET-MAD began 18 scans and 40 guesses with the bonds half made, and refined the lowest. Another search began from a low pose of Rh(acac)(cod)* that DFT had relaxed, and DFT also tried pulling that apart. DFT tried only the lowest few paths, and a lower one may exist. Moves between sites are taken to be faster than the step.", "known_errors": ["Against 15 barriers of small molecules on Ru, Rh, Ir and NiAl, derived from measurements (three are those of functionals that match molecular beams, one of them RPBE), the mean absolute error was 0.41 eV (46% of the mean size) in rev-vdW-DF2, 0.50 (55%) in r²SCAN+rVV10, 0.35 (39%) in optB88-vdW and 0.16 (18%) in RPBE. On average rev-vdW-DF2 put the 7 from the gas 0.56 eV (77%) too low, the 5 splittings on the surface 0.29 eV (31%) too low and the 3 recombinations 0.28 eV (22%) too high. In rev-vdW-DF2, 29 differences between them of over 0.2 eV (0.87 on average) were 58% off, and 86% had the right sign. So rev-vdW-DF2 missed our pass mark (0.2 eV and 25%, with differences under 50% off and 85% right in sign). RPBE met it. Trends between faces are barely tested. No measured case had a halogen, a precursor or a large ligand, or was on Mo or a silicide.", "In all 26 whole reactions that were checked against tabulated enthalpies (of metal halides, carbonyls and RuO₄), all four methods put the way from the gaseous precursor to the film too far uphill, by a mean 1.6 to 1.9 eV a molecule (47% to 57% of the mean size). Their spread doesn't show this error, and how it's shared among the steps is unknown.", "That check is of clean faces. Among spectators only two values were checked, water's binding among O on Ru and CO's barrier to burning among O on Rh (with 0.44 of a layer, against the measured 0.5), and the mean absolute error was 0.18 eV (20% of the mean size) in rev-vdW-DF2, 0.33 (37%) in r²SCAN+rVV10, 0.18 (21%) in optB88-vdW and 0.27 (30%) in RPBE. These are too few for a pass.", "A lower arrangement may exist. A fragment that is no step's reactant has seldom had such a start.", "Of 161 random states and tops on covered faces, a search twice as long from another seed found one lower by over 0.1 eV for 29 (18%), by 1.12 eV at most, and only a higher one for 25. It found one for 1 of the 2 that had none.", "In 14 random cases with no spin in the narrower cells, VASP's r²SCAN+rVV10 gave the saddles' heights over their two ends within 0.008 eV of this program's on average (1.0% of their mean size), and 0.04 eV at worst."], "outcome": "The top is a saddle that was converged on DFT's forces, with a negative curvature along its mode. DFT relaxations from its two sides gave the structures before and after it. Those could stop at 0.05 eV/Å, so either may be a shelf and no true minimum.", "top_above_the_reactants_eV": {"covered": {"rev-vdW-DF2": 1.26, "r²SCAN+rVV10": 1.27, "optB88-vdW": 1.28, "RPBE": 1.32, "range": "0.06 eV, 5% of their mean size (0.02 eV without RPBE)"}, "clean": {"rev-vdW-DF2": 0.44, "r²SCAN+rVV10": 0.38, "optB88-vdW": 0.55, "RPBE": 0.55}}, "top_above_the_free_molecule_eV": {"covered": {"rev-vdW-DF2": -2.42, "r²SCAN+rVV10": -3.02, "optB88-vdW": -2.52, "RPBE": -0.01, "range": "3.01 eV, 151% of their mean size (0.60 eV without RPBE)", "signs": "too near zero to tell"}, "clean": {"rev-vdW-DF2": -2.24, "r²SCAN+rVV10": -2.99, "optB88-vdW": -2.2, "RPBE": 1.06}}, "rise_of_the_top_from_the_clean_face_eV": {"rev-vdW-DF2": -0.18, "r²SCAN+rVV10": -0.02, "optB88-vdW": -0.33, "RPBE": -1.07, "range": "1.05 eV, 262% of their mean size (0.31 eV without RPBE)", "signs": "too near zero to tell"}, "rates": {"about": "By transition-state theory, at kT/h over the highest in free energy of the top and the two sides, with no tunnelling, diffusion or count of equivalent paths. Where two fragments meet, a constant is per site, and is to be multiplied by both coverages. The adsorbate's atoms vibrate harmonically on a rigid slab, with imaginary modes and those under 50 cm⁻¹ raised to that, which understates the entropy of what is loosely bound. They leave out the layer's own vibrations and the entropy of its arrangements. The products apart have no energy here, so no rise to them is counted.", "°C": [200, 300, 400], "forward": {"rev-vdW-DF2_zero_point_change_to_the_top_eV": -0.18, "rev-vdW-DF2_prefactor_over_the_top_at_300_°C_per_s": "4.7e+12", "log10_rate_constant_per_s": {"rev-vdW-DF2": [1.1, 3.2, 4.6], "r²SCAN+rVV10": [1.0, 3.1, 4.6], "optB88-vdW": [0.9, 3.0, 4.5], "RPBE": [0.4, 2.6, 4.2], "range": [0.7, 0.6, 0.4], "range_without_RPBE": [0.2, 0.2, 0.1]}}, "from_the_gas": {"about": "Of an ideal gas that is trapped at every collision, and then either leaves or takes this step, on 15 sites a nm².", "collisions_per_site_and_s_at_10_Pa": [4600.0, 4200.0, 3800.0], "log10_chance_per_collision": {"rev-vdW-DF2": [0.0, 0.0, 0.0], "r²SCAN+rVV10": [0.0, 0.0, 0.0], "optB88-vdW": [0.0, 0.0, 0.0], "RPBE": [-5.5, -5.7, -5.8], "range": [5.5, 5.7, 5.8], "range_without_RPBE": [0.0, 0.0, 0.0]}}}, "in_rev-vdW-DF2": {"apart": {"Rh(acac)(cod)*": "Rh to 3 Si; O to 1 Si (×2); C to 1 Si"}, "along_the_path": {"before": {"eV_against_the_top_on_the_structures_mesh": -1.23, "parting_C2–H3_Å": 1.1, "bonded": "Rh to 3 Si; O to 1 Si (×2); C to 1 Si"}, "top": {"eV_against_the_top_on_the_structures_mesh": 0.0, "parting_C2–H3_Å": 1.83, "bonded": "Rh to 3 Si; H to 1 Si; O to 1 Si (×2); C to 1 Si"}, "after": {"eV_against_the_top_on_the_structures_mesh": -0.57, "parting_C2–H3_Å": 2.63, "bonded": "Rh to 2 Si; H to 1 Si; O to 1 Si (×2)"}}, "at_the_top": {"bonds_to_the_slab_Å": {"Rh1–Si(l)": [2.31, 2.35, 2.87], "H3–Si(l)": [1.57], "O7–Si(l)": [1.72], "C10–Si(l)": [2.13], "O15–Si(l)": [1.73]}, "own_bonds_Å": {"C2–C6": 1.39, "C6–O7": 1.37, "C6–C8": 1.4, "C8–C10": 1.44, "C10–C11": 1.51, "C10–O15": 1.43, "Rh1–C16": 2.29, "Rh1–C18": 2.31, "C16–C18": 1.39, "C18–C20": 1.51, "C20–C23": 1.55, "Rh1–C26": 2.15, "C23–C26": 1.52, "Rh1–C28": 2.19, "C26–C28": 1.42, "C28–C30": 1.51, "C16–C33": 1.52, "C30–C33": 1.54}, "bader_charge_e": -2.54, "bader_charges_e": {"Rh1": -0.14, "C2": -0.07, "C6": 0.52, "O7": -1.35, "C8": -0.05, "C10": 0.12, "C11": 0.04, "O15": -1.29, "C16": -0.1, "C18": -0.08, "C20": 0.04, "C23": 0.05, "C26": -0.08, "C28": -0.1, "C30": 0.06, "C33": 0.05}, "work_function_eV": {"the_layer_alone": 5.13, "with_it": 4.01}, "wavenumbers_cm-1": "341i 43 49 54 76 94 112 124 136 160 168 190 206 213 230 233 244 274 281 295 309 318 350 361 396 398 446 477 478 531 547 577 592 663 674 682 696 722 747 769 773 794 804 811 821 843 849 870 906 941 955 961 969 975 993 997 1006 1052 1074 1076 1145 1164 1170 1176 1205 1216 1226 1267 1284 1289 1294 1317 1321 1345 1353 1354 1364 1408 1413 1418 1425 1431 1434 1445 1461 1511 1554 2877 2897 2917 2933 2945 2945 2952 2969 2989 2991 2996 3009 3026 3037 3051 3062 3095 3164", "structure_Å": "Rh1 0.00 0.00 3.60; C2 -2.59 -4.34 4.81; H3 -3.19 -5.14 3.28; H4 -1.71 -4.98 4.76; H5 -3.35 -4.56 5.57; C6 -2.60 -3.12 4.15; O7 -1.66 -2.98 3.17; C8 -3.57 -2.14 4.35; H9 -4.37 -2.34 5.06; C10 -3.58 -0.87 3.67; C11 -4.10 0.31 4.46; H12 -3.45 0.47 5.34; H13 -4.10 1.22 3.85; H14 -5.13 0.12 4.81; O15 -2.33 -0.52 3.06; C16 -0.22 -0.96 5.67; H17 -1.21 -1.42 5.58; C18 0.84 -1.60 5.04; H19 0.64 -2.55 4.55; C20 2.29 -1.24 5.27; H21 2.88 -1.72 4.48; H22 2.63 -1.69 6.23; C23 2.59 0.27 5.27; H24 3.62 0.41 4.90; H25 2.58 0.67 6.30; C26 1.66 1.11 4.41; H27 2.15 1.62 3.57; C28 0.46 1.73 4.87; H29 0.16 2.65 4.36; C30 -0.16 1.53 6.23; H31 -1.22 1.82 6.15; H32 0.29 2.23 6.96; C33 -0.06 0.09 6.75; H34 0.90 -0.07 7.27; H35 -0.85 -0.07 7.51; Si(l) -1.66 -1.71 2.00; Si(l) -0.39 1.20 1.67; Si(l) 0.93 -1.10 1.76; Si(l) -3.24 -5.18 1.71; Si(l) -4.56 -1.12 1.79"}}, "notes": ["Rh(acac)(cod)* is bound differently on the clean face (Rh to 2 Rh; C to 1 Rh (×3); O to 1 Rh (×2)), so the two faces' values are of unlike states.", "The two faces' tops are bound in unlike ways, so their difference includes a change of path."], "doubts": ["Some of these results are doubtful; see the notes after them."], "notes_on_the_results": {"doubts": ["Rh(acac)(cod)* is 0.29 eV higher in rev-vdW-DF2 in the lowest pose found with no bond past the usual limit.", "In rev-vdW-DF2 2 of 4 starts of Rh(acac)(cod)* didn't stay as they were. The lowest of those became Rh(cod)* + acac*, 0.39 eV below the given state, which may be short-lived."]}, "run_times": ["a search for a fragment's layers with the learned potential PET-MAD (133 atoms): 6,800 s on 16 vCPUs (Intel Xeon).", "anneals by molecular dynamics, and relaxations with a learned potential, and not DFT (116 atoms): 136 s on one shared H100.", "relaxations with a learned potential, and not DFT (116 atoms): 2 s on one shared H100.", "rev-vdW-DF2 relaxation of a slab in our DFT code, 5 runs (116 atoms): 105 to 252 s each on 16 vCPUs (AMD EPYC, Intel Xeon).", "rev-vdW-DF2 single point on a slab in our DFT code, with a search for lower electronic states, 4 runs (116 to 151 atoms): 72 to 1,750 s each on 16 vCPUs (AMD EPYC, Intel Xeon).", "a search for a fragment's poses with the learned potential PET-MAD (151 atoms): 4,285 s on 16 vCPUs (Intel Xeon).", "a search for a step's saddles with the learned potential PET-MAD, 2 runs (151 atoms): 3,557 to 4,927 s each on 16 vCPUs (AMD EPYC, Intel Xeon).", "rev-vdW-DF2 search for a saddle and its ends in our DFT code, with the learned potential PET-MAD choosing the steps, 3 runs (151 atoms): 2,840 to 6,906 s each on 16 vCPUs (AMD EPYC, Intel Xeon).", "r²SCAN+rVV10 single point on a slab in our DFT code, with a search for lower electronic states, 2 runs (116 to 151 atoms): 1,183 to 1,498 s each on 16 vCPUs (Intel Xeon).", "optB88-vdW single point on a slab in our DFT code, with a search for lower electronic states, 2 runs (116 to 151 atoms): 141 to 181 s each on 16 vCPUs (AMD EPYC, Intel Xeon).", "RPBE single point on a slab in our DFT code, with a search for lower electronic states, 2 runs (116 to 151 atoms): 208 to 378 s each on 16 vCPUs (Intel Xeon).", "rev-vdW-DF2 force constants of an adsorbate by finite differences in our DFT code, 6 runs (151 atoms): 1,446 to 3,981 s each on 16 vCPUs (AMD EPYC, Intel Xeon)."]}